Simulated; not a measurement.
{"formula": "Ba2ZrWO6", "space_group": "I4/mmm", "property": "Bader charges", "method": {"name": "r²SCAN+U (U = 3 eV on W), with Bader's analysis of the density", "program": "our DFT code", "known_error": "In our tests on over 100 crystals, our DFT code's and VASP's mean charges of an element differed by 0.01 e in the median, and by about 0.3 e at most, in perchlorates, where our DFT code's match a calculation with all the electrons."}, "notes": ["A Bader charge is not an oxidation state: in a salt it's usually smaller, and in an alloy it also counts how the atoms share the space.", "Our own script averages the atoms' charges, and gives any maximum of the density on a bond between two like atoms of a non-metal or metalloid to those atoms.", "The values leave out spin–orbit coupling.", "The remaining notes are on the crystal's structure and ground state.", "The gap in r²SCAN+U may be too narrow, but a U on Mo or W can also open a gap in a crystal that is really a metal.", "The magnetic orders were compared without spin–orbit coupling, which is strong on W, and can change which is lowest.", "r²SCAN+U can choose the wrong magnetic order, or give one to a crystal that really has none."], "caution": "The crystal's structure or ground state is in some doubt; see the notes after the results.", "values": {"mean_charges_e": {"Ba": 1.58, "Zr": 2.6, "W": 2.5, "O": -1.38}, "mean_basin_volumes_Å3": {"Ba": 21.9, "Zr": 9.9, "W": 10.8, "O": 13.1}}, "structure": {"cell": {"a": 5.829, "c": 8.402}, "sites": [["Ba", "4d", 0, 0.5, 0.25], ["Zr", "2a", 0, 0, 0], ["W", "2b", 0, 0, 0.5], ["O", "4e", 0, 0, 0.249], ["O", "8h", 0.2551, 0.2551, 0]], "relaxed_in": "r²SCAN+U (U = 3 eV on W)", "starting_structure": "a calculated one from the Alexandria database"}, "ground_state": {"method": "r²SCAN+U", "program": "our DFT code", "energy_above_hull_meV_per_atom": 32, "magnetic_order": "antiferromagnetic"}, "notes_on_the_results": {"notes": ["The remaining notes are on the crystal's structure and ground state.", "The lowest calculated mixture of competing phases rests on the fitted energy of W, with which that metal's compounds are usually off by 0.1 eV for each of its atoms, and seldom by over 0.3. Alloys and other metal-rich compounds of W are left out in r²SCAN+U, and one of them might lower the mixture."]}, "run_times": {"this_property": ["Our DFT code, r²SCAN+U single point with Bader charges (20 atoms, 150 k-points, spin-polarised): 48 s on 16 vCPUs (AMD EPYC)."]}}